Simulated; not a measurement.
{"formula": "NaCaCeF6", "space_group": "P3", "property": "electric field gradients and quadrupole couplings", "method": {"name": "r²SCAN+U (U = 1 eV on Ce)", "program": "dft", "known_error": "In our tests on 74 crystals, none a known magnet or with a U, 83 quadrupole couplings lay typically 10% from the measured ones, but small ones can be far off, and in four salts with nearly degenerate d orbitals Fe's Mössbauer splittings were mostly 1.6 to 3 times too large."}, "notes": ["The gradients are for atoms at rest. Vzz is the tensor's principal value of largest size. A coupling is the size of eQVzz/h, for the isotope's tabulated quadrupole moment Q (Stone, IAEA, INDC(NDS)-0833, 2021). A site's number counts its element's sites in the structure's order.", "Spin–orbit coupling is left out, which can move the gradients at and beside Ce. In our tests it moved some heavy elements' by next to nothing, and Bi's in Bi₂Se₃ by over half.", "The gradients are those of the magnetic state, whose order, uneven filling of the orbitals or slight distortion can give a site a gradient or an asymmetry that the structure's symmetry forbids. Where it makes a site's atoms differ, the largest is given. An NQR line leaves out the hyperfine field of that order, which would split it.", "The remaining notes are on the crystal's structure and ground state.", "In our tests on UO₂, CeO₂ and CeF₃, the gap in r²SCAN+U was about 1 to 3 eV too narrow (against the measured gaps in Chen and Kaltsoyannis, J. Phys. Chem. C 126, 11426, 2022; Lukens et al., Chemical Science, 2023; and Itoh et al., Journal of Luminescence, 2009).", "r²SCAN+U can choose the wrong magnetic order, or give one to a crystal that really has none."], "caution": "Some of these results are doubtful; see the notes after them.", "values": {"sites": {"Na": {"Vzz_1e21_V_per_m2": 1.34, "asymmetry": 0.0, "Vzz_axis": "along c", "isotope": "23Na", "quadrupole_coupling_size_MHz": 3.37, "highest_NQR_line_MHz": 1.69}, "Ca": {"Vzz_1e21_V_per_m2": -0.33, "asymmetry": 0.0, "isotope": "43Ca", "quadrupole_coupling_size_MHz": 0.323, "highest_NQR_line_MHz": 0.069}, "Ce": {"Vzz_1e21_V_per_m2": null}, "F1": {"Vzz_1e21_V_per_m2": -0.97, "asymmetry": 0.93}, "F2": {"Vzz_1e21_V_per_m2": -1.5, "asymmetry": 0.47}}}, "structure": {"cell": {"a": 6.048, "c": 3.714}, "sites": [["Na", "1a", 0, 0, 0], ["Ca", "1b", "1/3", "2/3", 0.2361], ["Ce", "1c", "2/3", "1/3", 0.7186], ["F", "3d", 0.0853, 0.7001, 0.7324], ["F", "3d", 0.3895, 0.0816, 0.2225]], "relaxed_in": "r²SCAN+U (U = 1 eV on Ce)", "starting_structure": "a calculated one, made by putting other elements into a structure from the Materials Project or the Crystallography Open Database and relaxing it with the learned potential PET-OMat"}, "ground_state": {"method": "r²SCAN+U", "program": "dft", "energy_above_hull_meV_per_atom": 0, "magnetic_order": "antiferromagnetic"}, "notes_on_the_results": {"notes": ["In 10²¹ V/m², Vzz comes out as −3.11 (asymmetry 0.00) at Ce. That isn't given as a value, since the f shell may be partly filled, and this calculation can't be relied on for which of its orbitals are filled.", "Where the asymmetry is near 1, Vzz's sign and axis say little.", "The remaining notes are on the crystal's structure and ground state.", "The electrons with a U may settle in several states, and this is the lowest that a search found in this cell."]}, "run_times": {"this_property": ["r²SCAN+U single point with electric field gradients (18 atoms, 144 k-points, spin-polarised): 81 s on 16 vCPUs (Intel Xeon)."]}}